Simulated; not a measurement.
{"formula": "Ba3MnVO8", "space_group": "R-3m", "property": "random alloy", "of": {"alloy": "Ba3(Mn1-xVx)2O8", "x": 0.5}, "method": {"name": "r²SCAN+U (U = 1.7 eV on Mn and 1 eV on V) on a special quasirandom cell of 104 atoms, at 0 K and without the entropy of mixing; the gap is HSE06's without spin–orbit coupling, from that cell's highest filled level to its lowest empty one", "program": "The DFT code, and icet 4.0 for the arrangement", "known_error": "In our tests on 44 magnetic insulators of 3d metals, HSE06 missed the measured gap, mostly an edge of absorption, by 0.7 eV on average, and was usually too wide."}, "notes": ["The gap is that of one small arrangement, whose outermost levels may lie on a few atoms, so it can differ in a larger cell.", "In our tests two codes' mixing energies differed by up to 1.3 meV per atom, which here would be 0.03 eV in the interaction parameter.", "r²SCAN+U can choose the wrong magnetic order for an end member, or give one to a crystal that really has none.", "The distances are means over each shared site's 4 nearest atoms.", "The formation energy is relative to bcc Ba, Mn's fitted energy, V's fitted energy and O₂'s fitted energy."], "structure": {"cell": {"a": 5.755, "c": 21.39}, "sites": [["Ba", "3a", 0, 0, 0], ["Ba", "6c", 0, 0, 0.206], [{"Mn": 0.5, "V": 0.5}, "6c", 0, 0, 0.4071], ["O", "6c", 0, 0, 0.3283], ["O", "18h", 0.1609, 0.8391, 0.5657]], "relaxed_in": "r²SCAN+U", "starting_structure": "one between the relaxed Ba3Mn2O8 and Ba3V2O8, both begun in the structure of Ba3Mn2O8, which is a measured one from the Crystallography Open Database"}, "values": {"band_gap_eV": 3.73, "mixing_energy_meV_per_atom": 0.2, "interaction_parameter_eV_per_shared_site": 0.004, "formation_energy_eV_per_atom": -2.767, "net_spin_moment_μB_per_atom": 0.0, "mean_sizes_of_spin_moments_in_atomic_spheres_μB": {"Mn": 1.53}, "density_g_per_cm3": 5.24, "volume_Å3_per_atom": 15.73, "volume_above_vegards_law_percent": 0.0, "mean_nearest_neighbour_distances_Å": {"Mn–O": 1.69, "V–O": 1.71}}, "ground_state": {"method": "r²SCAN+U", "program": "dft", "energy_above_hull_meV_per_atom": 0}, "notes_on_the_results": {"notes": ["The cell's spins were started in the antiferromagnetic order that was found for Ba3Mn2O8, with its ions' orbitals filled as in the end members. No other start was tried, so a lower state may exist, and a real alloy's spins may be disordered. The mixing energy is taken from each end member's own lowest state, which for Ba3V2O8 has no moments.", "The structure is the supercell's average, in Ba3Mn2O8's symmetry, and the atoms lie up to 0.03 Å from its sites. A learned potential took the relaxation's first steps, and DFT finished it."]}, "run_times": {"this_property": ["r²SCAN+U single point, 11 runs: from 7 s (13 atoms, 36 k-points, spin-polarised, light settings) to 54 s (13 atoms, 196 k-points, spin-polarised) on 4 vCPUs, summing to 4.2 min.", "r²SCAN+U single point, 4 runs (26 atoms, 32 k-points, spin-polarised, light settings): 8 to 10 s each on 16 vCPUs, summing to 37 s.", "r²SCAN+U search for the lowest filling of the orbitals, 2 runs (13 atoms, 16 k-points, spin-polarised, light settings): 10 to 17 s each on 4 vCPUs (Intel Xeon).", "r²SCAN+U relaxation (13 atoms, 4×4×4 k-mesh, spin-polarised, 5 steps): 30 s on 4 vCPUs (Intel Xeon Platinum 8488C).", "r²SCAN+U single point with band energies, 3 runs (13 atoms, 196 k-points, spin-polarised): from 33 s (bands at 48 k-points) to 62 s (bands at 50 k-points) on 4 vCPUs, summing to 2.2 min.", "The learned potential PET-OMat, first guess at the structure, which DFT may not use (13 atoms): 8 s on 4 vCPUs (Intel Xeon).", "r²SCAN+U single point, 2 runs (13 atoms): 9 s (50 k-points, spin-polarised) and 13 s (196 k-points) on 4 vCPUs (AMD EPYC).", "r²SCAN+U single point (104 atoms, 32 k-points, spin-polarised): 6.7 min on 16 vCPUs (AMD EPYC).", "r²SCAN+U relaxation (13 atoms, 50 k-points, 6 steps): 13 s on 4 vCPUs (AMD EPYC).", "r²SCAN+U relaxation (104 atoms, 8 k-points, spin-polarised, 4 steps): 3.6 min on 16 vCPUs (AMD EPYC).", "r²SCAN+U single point with band energies, 3 runs (13 atoms, 196 k-points): from 12 s (bands at 29 k-points) to 13 s (bands at 38 k-points) on 4 vCPUs (AMD EPYC), summing to 38 s.", "r²SCAN+U single point with band energies, 2 runs (104 atoms, 32 k-points, spin-polarised): 11 min (bands at 52 k-points) and 14 min (bands at 53 k-points) on 16 vCPUs (AMD EPYC).", "The learned potential PET-OMat, relaxations of the shaken end members, with the choice of their supercell (104 atoms): 2.2 min on 4 vCPUs (AMD EPYC).", "icet and the learned potential PET-OMat, search for a special quasirandom structure, and its relaxation to start DFT from (104 atoms): 49 s on 4 vCPUs (AMD EPYC).", "HSE06 single point with band energies (104 atoms, 4 k-points, bands at 1 k-point, spin-polarised): 3.0 min on 32 vCPUs (AMD EPYC).", "Together these used 12 vCPU-hours.", "Its runs, timed or not, include those on its pure end members."]}}